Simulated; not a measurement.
{"fragment": "MoOF2", "formula": "MoOF2", "covered_by": "O*, 12 in the cell, or 10.7 a nm²", "face": "Mo(110)", "about": "Part of a network of reactions for the thermal atomic layer deposition of Mo on itself. The slab was cut from the crystal at rev-vdW-DF2's lattice (a = 3.149 Å), and is 6.7 Å thick, with its lowest 50% of atoms held. In rev-vdW-DF2's tests of this slab with Cl, CO and an adatom, a finer k-mesh than the energies' moved an energy of adsorption by up to 0.03 eV (1.5%), a wider cell (where the site was the same) by 0.02 eV (0.8%), and more held layers by 0.02 eV (0.9%), where the percentages are of those energies' mean size. ", "method": "Plane-wave PAW DFT in our DFT code. rev-vdW-DF2 made the structures and vibrations, from starts that learned potentials proposed, and r²SCAN+rVV10, optB88-vdW and RPBE are single points on those structures. optB88-vdW is close kin to rev-vdW-DF2, so their agreement shows little. RPBE has no dispersion, so it binds large fragments too weakly, to the slab and to each other. A star marks what is adsorbed. Energies are electronic, with no zero-point energy unless they say so. PET-MAD ran with D3 dispersion. The slab is Mo64, with its lowest 32 atoms held, in a cell of 1.12 nm² by 22.5 Å, with a dipole correction. Its k-mesh is 2×2 shifted for structures and 3×3 for energies, which are extrapolated from a Gaussian smearing of 0.2 eV. Each energy had a search for lower electronic states. rev-vdW-DF2's also tested for a magnet, and the other methods have spin only where it found one. In a bond or a structure the slab's atoms are marked (s) and the layer's (l), and z is from the slab's highest atom under the layer alone. Atoms count as bonded within 1.22 times the sum of their covalent radii plus 0.1 Å, and hollows of different stacking aren't told apart. Wavenumbers are with the slab held still, so by the reduced mass the stretch of a bond to one of its atoms is too low, by up to about half where that atom is much the lighter. The layer is held still too, so the stretch of a heavy atom's bond to one of its light atoms can be several times too low. The layer's copies are spectators, and whatever the equation names is added to them. Every structure has that same count, which stay whole on the slab but are arranged anew, and its energy is taken against the layer alone, as its own search arranged it, which needn't be the lowest way. What is added can squeeze the spectators into the rest of a small cell, which can cost more than on a wide face at this coverage. Only a metal atom that is added, bare or in a complex, may bond to spectators, and not if one of its ligands is their like. Any other bond to one counts as another species, and so as another step. Whether such a layer would form, or last at a process's temperature, isn't tested here.", "the_layer_alone_in_rev-vdW-DF2": {"copies_by_their_bonds": {"O to 3 Mo": 11, "O to 4 Mo": 1}}, "known_errors": ["Against 9 binding energies of H, O and small molecules on Ru, Rh and Ir, derived from measurements, the mean absolute error was 0.33 eV (29% of the mean size) in rev-vdW-DF2, 0.49 (43%) in r²SCAN+rVV10, 0.33 (29%) in optB88-vdW and 0.29 (25%) in RPBE. In rev-vdW-DF2, all of them were too strong. RPBE's error is mostly that of NH₃ and two alkanes, which it binds too weakly or not at all. In rev-vdW-DF2, 7 differences between them of over 0.2 eV (0.61 on average) were 25% off, and 100% had the right sign. So rev-vdW-DF2 missed our pass mark (0.2 eV and 25%, with differences under 50% off and 85% right in sign). Trends between faces are barely tested. No measured case had a halogen, a precursor or a large ligand, or was on Mo or a compound.", "In all 26 whole reactions that were checked against tabulated enthalpies (of metal halides, carbonyls and RuO₄), all four methods put the way from the gaseous precursor to the film too far uphill, by a mean 1.6 to 1.9 eV a molecule (47% to 57% of the mean size). Their spread doesn't show this error, and how it's shared among the steps is unknown.", "That check is of clean faces. Among spectators only two values were checked, water's binding among O on Ru and CO's barrier to burning among O on Rh (with 0.44 of a layer, against the measured 0.5), and the mean absolute error was 0.18 eV (20% of the mean size) in rev-vdW-DF2, 0.33 (37%) in r²SCAN+rVV10, 0.18 (21%) in optB88-vdW and 0.27 (30%) in RPBE. These are too few for a pass.", "A lower arrangement may exist. A fragment that is no step's reactant has seldom had such a start.", "Of 161 random states and tops on covered faces, a search twice as long from another seed found one lower by over 0.1 eV for 29 (18%), by 1.12 eV at most, and only a higher one for 25. It found one for 1 of the 2 that had none.", "In 14 random cases with no spin in the narrower cells, VASP's r²SCAN+rVV10 gave the saddles' heights over their two ends within 0.008 eV of this program's on average (1.0% of their mean size), and 0.04 eV at worst."], "search": "The learned potential PET-MAD relaxed 56 starts, and then 32 changes to the lowest. One more had DFT's state on the clean face, held while the spectators settled. Some were set aside, as it bonded to a spectator (27 starts). Another learned potential relaxed the lowest again. DFT relaxed 6 of the proposed structures.", "reaction": "MoOF2(g) → MoOF2*", "its_energy_eV": {"covered": {"rev-vdW-DF2": -3.06, "r²SCAN+rVV10": -3.19, "optB88-vdW": -2.96, "RPBE": -1.57, "range": "1.62 eV, 60% of their mean size (0.23 eV without RPBE)", "signs": "agree"}, "clean": {"rev-vdW-DF2": -4.45, "r²SCAN+rVV10": -4.63, "optB88-vdW": -4.44, "RPBE": -3.09}}, "rise_from_the_clean_face_eV": {"rev-vdW-DF2": 1.39, "r²SCAN+rVV10": 1.44, "optB88-vdW": 1.48, "RPBE": 1.52, "range": "0.13 eV, 9% of their mean size (0.09 eV without RPBE)", "signs": "agree"}, "in_rev-vdW-DF2": {"bonded": "Mo to 4 Mo; F to 1 Mo; O to 2 Mo", "bonded_on_the_clean_face": "Mo to 4 Mo; F to 1 Mo; O to 3 Mo", "bonds_to_the_slab_Å": {"Mo1–Mo(s)": [2.45, 2.9, 2.95, 2.95], "F3–Mo(s)": [2.21], "O4–Mo(s)": [2.12, 2.16]}, "own_bonds_Å": {"Mo1–F2": 1.86, "Mo1–F3": 1.99, "Mo1–O4": 1.86}, "bader_charge_e": -0.72, "bader_charges_e": {"Mo1": 1.5, "F2": -0.57, "F3": -0.64, "O4": -1.01}, "work_function_eV": {"the_layer_alone": 5.94, "with_it": 6.38}, "wavenumbers_cm-1": "63 77 130 141 164 201 282 335 391 484 619 663", "to_the_nearest_spectators_Å": ["F3–O(l) 2.57", "O4–O(l) 2.72", "Mo1–O(l) 3.07"], "structure_Å": "Mo1 0.00 0.00 1.94; F2 0.78 0.69 3.49; F3 -1.54 1.23 2.17; O4 0.11 -1.80 1.50; Mo(s) -1.27 -1.57 -0.14; Mo(s) -2.02 0.98 0.03; Mo(s) 1.41 -1.52 -0.16; Mo(s) 0.69 1.13 -0.12; O(l) -3.53 0.04 1.06; O(l) 2.74 -2.39 1.07; O(l) 0.99 2.77 1.07"}, "doubts": ["Some of these results are doubtful; see the notes after them."], "notes_on_the_results": {"doubts": ["In rev-vdW-DF2 1 of 6 starts of MoOF2* didn't stay as they were. The lowest of those bonded to a spectator, or changed or pushed off one, 0.63 eV above the given state.", "In rev-vdW-DF2 1 of 5 starts of MoOF2* on the clean face didn't stay as they were. The lowest of those became MoF2* + O*, 0.10 eV above the given state, which may be short-lived."]}, "run_times": ["a search for a fragment's layers with the learned potential PET-MAD (89 atoms): 1,288 s on 16 vCPUs (AMD EPYC).", "anneals by molecular dynamics, and relaxations with a learned potential, and not DFT (76 atoms): 125 s on one shared H100.", "relaxations with a learned potential, and not DFT, 2 runs (76 to 80 atoms): 2 s each on one shared H100.", "rev-vdW-DF2 relaxation of a slab in our DFT code, 11 runs (76 to 80 atoms): 40 to 448 s each on 16 vCPUs (AMD EPYC, Intel Xeon).", "rev-vdW-DF2 single point on a slab in our DFT code, with a search for lower electronic states, 4 runs (76 to 80 atoms): 17 to 598 s each on 16 vCPUs (AMD EPYC).", "a search for a fragment's poses with the learned potential PET-MAD (68 atoms): 349 s on 16 vCPUs (AMD EPYC).", "a search for a fragment's poses among spectators with the learned potential PET-MAD (80 atoms): 209 s on 16 vCPUs (AMD EPYC).", "a search for spectators' places around a held fragment with the learned potential PET-MAD (80 atoms): 75 s on 16 vCPUs (AMD EPYC).", "r²SCAN+rVV10 single point on a slab in our DFT code, with a search for lower electronic states, 2 runs (76 to 80 atoms): 117 to 200 s each on 16 vCPUs (AMD EPYC).", "optB88-vdW single point on a slab in our DFT code, with a search for lower electronic states, 2 runs (76 to 80 atoms): 35 to 44 s each on 16 vCPUs (AMD EPYC).", "RPBE single point on a slab in our DFT code, with a search for lower electronic states, 2 runs (76 to 80 atoms): 31 to 37 s each on 16 vCPUs (AMD EPYC).", "rev-vdW-DF2 force constants of an adsorbate by finite differences in our DFT code (80 atoms): 431 s on 16 vCPUs (Intel Xeon)."]}